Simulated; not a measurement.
{"formula": "ZnPdF6", "space_group": "R-3", "property": "surface energy and band edges", "of": {"face": "(0 1 -1 2)", "termination": "F, with 2 F at 1.24 Å beneath it as cut"}, "method": {"name": "r²SCAN on a slab, with HSE06 for the band edges that are marked so", "program": "dft", "known_error": "In our tests on ten faces, ionisation energies were on average 0.4 eV off in HSE06 and 0.8 in r²SCAN, and up to 1.1 and 1.7 too low (MgO), and seven faces' affinities 0.3 and 0.4 eV off on average, and up to 0.9 and 1.2; the surface energy is untested."}, "notes": ["The band edges are the crystal's own, and leave out the face's states in the gap.", "The cut parts a slightly buckled plane of atoms, and a face that ends in the whole plane can have very different values.", "The cut breaks 7.5 Zn–F (2.01 Å) bonds per nm², for the two new faces together.", "The slab is bare and stoichiometric. A learned potential (PET-OMat) chose its cut and starting positions, from which r²SCAN relaxed it, with its middle held. A reconstruction may have been missed.", "The remaining notes are on the crystal's structure and ground state.", "In our tests on compounds of Rh, Ir, Pd, Pt or Au with oxygen or a halogen, the gap in r²SCAN was typically 30 to 50% narrower than HSE06's, which may itself be too wide."], "structure": {"cell": {"a": 4.954, "c": 13.646}, "sites": [["Zn", "3a", 0, 0, 0], ["Pd", "3b", 0, 0, 0.5], ["F", "18f", 0.0102, 0.3594, 0.2485]], "relaxed_in": "r²SCAN", "starting_structure": "a measured one from the Crystallography Open Database", "slab": {"atoms": 40, "thickness_A": 18.2, "surface_cell": {"a": 4.95, "b": 5.37, "gamma": 90.0}}}, "values": {"surface_energy_J_per_m2": 0.41, "ionisation_energy_eV": 9.69, "electron_affinity_eV": 7.53, "ionisation_energy_hse06_eV": 11.03, "electron_affinity_hse06_eV": 7.17, "gap_at_face_eV": 1.79, "filled_surface_states_above_valence_top_eV": 0.18, "empty_surface_states_below_conduction_bottom_eV": 0.19, "tensile_surface_stress_averaged_over_directions_N_per_m": 0.6, "outer_atoms_move_out_from_slab_middle_A": {"F": 0.07}}, "ground_state": {"method": "r²SCAN", "program": "dft", "energy_above_hull_meV_per_atom": 0, "magnetic_order": "none"}, "run_times": {"this_property": ["The learned potential PET-OMat, first guess at the structure, which DFT may not use (8 atoms): 12 s on 4 vCPUs (AMD EPYC).", "The learned potential PET-OMat, screening and relaxations of candidate slabs, 3 runs (at most 128 atoms): from 79 s (1 face) to 10 min (14 faces) on 16 vCPUs (AMD EPYC), summing to 13 min.", "r²SCAN relaxation in a fixed cell, 6 runs (cell with vacuum): from 12 s (24 atoms, 12 k-points, 6 steps) to 42 s (80 atoms, 8 k-points, 5 steps) on 16 vCPUs (AMD EPYC), summing to 2.9 min.", "r²SCAN single point, 8 runs (cell with vacuum): from 9 s (24 atoms, 20 k-points) to 36 s (80 atoms, 15 k-points) on 16 vCPUs (AMD EPYC), summing to 2.7 min.", "r²SCAN single point, 4 runs: from 7 s (8 atoms, 140 k-points) to 15 s (16 atoms, 90 k-points) on 4 vCPUs (AMD EPYC), summing to 51 s.", "r²SCAN single point with band energies, 3 runs (cell with vacuum): from 33 s (40 atoms, 20 k-points, bands at 38 k-points) to 82 s (80 atoms, 15 k-points, bands at 29 k-points) on 16 vCPUs (AMD EPYC), summing to 3.2 min.", "r²SCAN single point with band energies, 2 runs (8 atoms, bands at 1 k-point): 6 s (100 k-points) and 6 s (81 k-points) on 4 vCPUs (AMD EPYC).", "HSE06 single point with band energies (8 atoms, 100 k-points, bands at 1 k-point): 10 s on 16 vCPUs (AMD EPYC).", "HSE06 single point, 3 runs (cell with vacuum): from 2.3 min (24 atoms, 9 k-points) to 16 min (48 atoms, 6 k-points) on 16 vCPUs (AMD EPYC), summing to 29 min.", "Together these used 14 vCPU-hours.", "These runs were for 3 cuts of its faces together."]}}